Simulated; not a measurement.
{"formula": "C10H17Br2N3", "space_group": "P2_1", "property": "orbital make-up of the electronic states", "method": {"name": "r²SCAN+rVV10, with Löwdin's projections of the states", "program": "our DFT code", "known_error": "In our tests on 61 crystals, our DFT code and VASP agreed within 0.05 eV on a centre and 1 point on a share nine times in ten, but another choice of orbitals often changes a share by 10 to 60% of itself, and typically moves a centre by 0.1 eV, or by 0.3 for an early metal's d and 0.7 for a metal's p."}, "notes": ["Our DFT code projects the states on free atoms' orbitals, made orthogonal by Löwdin's method, and our own script averages over energy, so counts and shares are approximate.", "A shell's centre is the mean energy of the middle 80% of its filled states, over all its element's atoms, and its marks are the means around their 10% and 90% points. Its count includes its share of the bonds, so a formally empty shell has one too.", "Energies are from the valence-band top, and states are counted down to −12 eV. A shell may have gaps between its marks, so its centre is a mean and needn't be a level. Weight in a distant band can pull a mark far out, and the centre too.", "The shares of the highest filled and the lowest empty state are means over any states that are degenerate with them. Those within 0.3 eV can differ, since a flatter band nearby can outweigh that state.", "The rest of the states lies in shells that aren't named, such as most elements' outer s, or in no orbital, as between the atoms.", "These states are calculated without spin–orbit coupling, which would split Br 4p.", "The remaining notes are on the crystal's structure and ground state.", "In a crystal of molecules, the gap in r²SCAN+rVV10 was typically 35 to 45% narrower than by G₀W₀ in our tests."], "caution": "Some of these results are doubtful; see the notes after them.", "values": {"filled_shells": {"C 2p": {"electrons_per_atom": 2.8, "centre_eV": -5.33, "lower_mark_eV": -9.6, "upper_mark_eV": -2.4}, "H 1s": {"electrons_per_atom": 0.6, "centre_eV": -5.99, "lower_mark_eV": -10.1, "upper_mark_eV": -3.1}, "N 2p": {"electrons_per_atom": 3.6, "centre_eV": -6.56, "lower_mark_eV": -10.4, "upper_mark_eV": -1.5}, "Br 4p": {"electrons_per_atom": 5.7, "centre_eV": -0.46, "lower_mark_eV": -1.0, "upper_mark_eV": -0.2}}, "shares_within_0.3_eV_of_the_valence_band_top_percent": {"Br 4p": 75, "C 2p": 13, "N 2p": 9, "H 1s": 1, "the rest": 1}, "shares_within_0.3_eV_of_the_conduction_band_bottom_percent": {"C 2p": 75, "N 2p": 18, "H 1s": 1, "the rest": 5}, "shares_of_the_highest_filled_state_percent": {"Br 4p": 44, "C 2p": 33, "N 2p": 22, "the rest": 1}, "shares_of_the_lowest_empty_state_percent": {"C 2p": 77, "N 2p": 16, "H 1s": 1, "Br 4p": 1, "the rest": 5}}, "structure": {"cell": {"a": 10.422, "b": 6.007, "c": 10.599, "beta": 107.21}, "sites": [["C", "2a", 0.0073, -0.024, 0.1161], ["C", "2a", 0.0329, 0.1727, 0.1914], ["C", "2a", 0.0718, 0.7774, 0.7816], ["C", "2a", 0.12, 0.3918, 0.9256], ["C", "2a", 0.2266, 0.5, 0.8936], ["C", "2a", 0.2792, 0.7717, 0.4376], ["C", "2a", 0.307, 0.8238, 0.7949], ["C", "2a", 0.3397, 0.7518, 0.6708], ["C", "2a", 0.3993, 0.9276, 0.487], ["C", "2a", 0.4452, 0.9019, 0.6389], ["H", "2a", 0.0613, 0.9311, 0.7258], ["H", "2a", 0.0895, 0.8919, 0.0925], ["H", "2a", 0.1331, 0.2412, 0.2273], ["H", "2a", 0.1446, 0.2399, 0.9827], ["H", "2a", 0.1571, 0.6313, 0.544], ["H", "2a", 0.1686, 0.915, 0.55], ["H", "2a", 0.2035, 0.8283, 0.3489], ["H", "2a", 0.2751, 0.9976, 0.7855], ["H", "2a", 0.3087, 0.6015, 0.4231], ["H", "2a", 0.3623, 0.2743, 0.9887], ["H", "2a", 0.3712, 0.5775, 0.6775], ["H", "2a", 0.3667, 0.0979, 0.4595], ["H", "2a", 0.397, 0.8118, 0.8793], ["H", "2a", 0.4292, 0.4658, 0.9016], ["H", "2a", 0.4493, 0.0636, 0.6873], ["H", "2a", 0.4769, 0.8871, 0.4408], ["H", "2a", 0.4564, 0.3244, 0.3226], ["N", "2a", 0.1995, 0.6947, 0.8243], ["N", "2a", 0.2207, 0.7667, 0.5501], ["N", "2a", 0.3495, 0.4147, 0.9318], ["Br", "2a", 0.1231, 0.2701, 0.5739], ["Br", "2a", 0.3614, 0.9659, 0.1334]], "relaxed_in": "r²SCAN+rVV10", "starting_structure": "a measured one from the Crystallography Open Database"}, "ground_state": {"method": "r²SCAN+rVV10", "program": "our DFT code", "energy_above_hull_meV_per_atom": 139, "magnetic_order": "none"}, "notes_on_the_results": {"notes": ["What a shell has below the lowest energy that is counted, as in the 2s bands of N, O and F, is left out, so its count can be short. That limit may run through a band here, so the marks and centres of H 1s and N 2p may depend on it.", "The remaining notes are on the crystal's structure and ground state.", "Its volume ends 6% smaller than in the measured structure from which it began. The calculation leaves out thermal and zero-point expansion."]}, "run_times": {"this_property": ["Our DFT code, r²SCAN+rVV10 single point with density of states (64 atoms, 36 k-points, 324-point k-mesh for the density of states): 2.7 min on 16 vCPUs (AMD EPYC)."]}}